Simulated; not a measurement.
{"formula": "K2CdZrSe4", "space_group": "P2/m", "property": "relaxed structure and formation energy", "method": {"name": "r²SCAN+rVV10", "program": "dft"}, "notes": ["A learned potential took the relaxation's first steps, and DFT finished it. No distortion of lower symmetry was looked for, except any that an order of spins or orbitals brings, so the crystal may be unstable against one.", "The hull is built from a list of measured and predicted phases of these elements, in the same method. Most of those were relaxed by a learned potential and then loosely by DFT, which in a few left the potential's cell as it was.", "In our tests the cohesive energies of 22 transition metals missed by 0.4 eV per atom on average, and a compound carries its elements' errors in proportion.", "A label such as K1 counts that element's sites, in the structure's order.", "The formation energy is relative to bcc K, hcp Cd, ω-Zr (lower in r²SCAN+rVV10 than its usual form) and trigonal Se.", "Our list of phases has no other structure of this formula, so none was compared."], "caution": "Some of these results are doubtful; see the notes after them.", "values": {"formation_energy_eV_per_atom": -1.356, "energy_above_hull_meV_per_atom": 18, "cohesive_energy_eV_per_atom": 3.85, "band_gap_eV": 0.81, "gap_is_direct": false, "least_direct_gap_eV": 0.95, "density_g_per_cm3": 4.64, "volume_Å3_per_atom": 26.74, "magnetic_order": "none", "dimensions_of_bonding": 3, "is_polar": false, "nearest_neighbours_Å": {"Zr–Se": 2.72, "Cd–Se": 2.78, "K–Se": 3.15}, "neighbours": {"K1": "6 Se (4 at 3.25 and 2 at 3.38 Å) [KSe₆ octahedron, angles 76 to 104°]", "K2": "6 Se (2 at 3.15 and 4 at 3.22 Å) [KSe₆ octahedron, angles 75 to 105°]", "Cd": "6 Se (4 at 2.78 and 2 at 2.97 Å) [CdSe₆ octahedron, angles 83 to 97°]", "Zr": "6 Se (2 at 2.72 and 4 at 2.73 Å) [ZrSe₆ octahedron, angles 86 to 94°]", "Se1": "1 Zr at 2.72 Å, 2 Cd at 2.78 Å and 3 K (2 at 3.22 and 1 at 3.38 Å)", "Se2": "2 Zr at 2.73 Å, 1 Cd at 2.97 Å and 3 K (1 at 3.15 and 2 at 3.25 Å)"}, "lowest_mixture_of_other_formulas": [{"formula": "K2ZrSe3", "space_group": "C2/m", "share_of_atoms": 0.75, "formation_energy_eV_per_atom": -1.59, "structure_is_by_analogy": true}, {"formula": "CdSe", "space_group": "P6_3mc", "share_of_atoms": 0.25, "formation_energy_eV_per_atom": -0.726, "structure_is_from": "the Materials Project"}], "energy_above_that_mixture_meV_per_atom": 18}, "structure": {"cell": {"a": 7.153, "b": 4.006, "c": 7.858, "beta": 108.21}, "sites": [["K", "1a", 0, 0, 0], ["K", "1e", 0.5, 0.5, 0], ["Cd", "1f", 0, 0.5, 0.5], ["Zr", "1g", 0.5, 0, 0.5], ["Se", "2m", 0.244, 0, 0.6941], ["Se", "2n", 0.2845, 0.5, 0.2944]], "relaxed_in": "r²SCAN+rVV10", "before_relaxation": {"source": "a calculated one from the Alexandria database", "space_group": "P2/m", "cell": {"a": 7.316, "b": 4.048, "c": 7.982, "beta": 108.61}, "sites": [["K", "1a", 0, 0, 0], ["K", "1e", 0.5, 0.5, 0], ["Cd", "1f", 0, 0.5, 0.5], ["Zr", "1g", 0.5, 0, 0.5], ["Se", "2m", 0.2445, 0, 0.6896], ["Se", "2n", 0.2889, 0.5, 0.2947]]}}, "notes_on_the_results": {"notes": ["Through its 6 Se, Cd shares edges with 2 Cd and 4 Zr. Through its 6 Se, Zr shares edges with 4 Cd and 2 Zr. That count leaves out K.", "No moments survive from a start with parallel spins.", "The band gap is indirect, from the zone-boundary point k = (0.5, 0, 0) to Γ. The least direct gap lies at the zone-boundary point k = (0.5, 0, −0.5). Here k is in the reciprocal axes of the conventional cell.", "At its size, the gap in r²SCAN+rVV10 is typically 20 to 40% too narrow, by our tests, and can be under half the real one."], "on_the_method": {"known_error": "On compounds with a large volume per atom in our tests, it missed measured formation enthalpies by 0.06 eV per atom and volumes by 1.7% on average. Its competing phases and elements may have used any of our builds. Put on one zero, their energies agreed within 0.13 meV per atom in nine of ten, but about one magnetic run in fifty ended in another state."}}, "run_times": {"relaxation_and_ground_state": ["The learned potential PET-MAD, first guess at the structure, which DFT may not use (8 atoms): 14 s on 4 vCPUs (AMD EPYC).", "r²SCAN+rVV10 single point, 2 runs (8 atoms): 17 s (48 k-points, spin-polarised) and 28 s (180 k-points) on 4 vCPUs (Intel Xeon).", "r²SCAN+rVV10 single point (8 atoms, 256 k-points): 12 s on 16 vCPUs (Intel Xeon).", "r²SCAN+rVV10 relaxation (8 atoms, 96 k-points, 5 steps): 10 s on 16 vCPUs (Intel Xeon).", "r²SCAN+rVV10 single point with band energies (8 atoms, 120 k-points, bands at 192 k-points): 9 s on 16 vCPUs (Intel Xeon).", "r²SCAN+rVV10 single point with band energies (8 atoms, 120 k-points, bands at 35 k-points): 24 s on 4 vCPUs (Intel Xeon).", "Together these used 14 vCPU-minutes."]}}